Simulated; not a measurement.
{"formula": "K6HgO2", "space_group": "P-31m", "property": "band gap", "method": {"name": "HSE06, without phonons or spin–orbit coupling, but for the values that name the coupling", "program": "dft", "known_error": "In our tests HSE06 closed several narrow gaps, of up to 0.3 eV, and an optical one of 0.75 eV. A zero can also be false where the real crystal has a lower symmetry."}, "notes": ["The calculation keeps the crystal's symmetry, so it could miss a gap that needs orbitals or charges to order, or atoms to pair."], "values": {"band_gap_eV": 0.0, "band_gap_with_spin_orbit_eV": 0.0}, "structure": {"cell": {"a": 7.016, "c": 7.495}, "sites": [["K", "6k", 0.4015, 0, 0.3037], ["Hg", "1a", 0, 0, 0], ["O", "2d", "1/3", "2/3", 0.5]], "relaxed_in": "r²SCAN+rVV10", "starting_structure": "a calculated one from the Alexandria database"}, "ground_state": {"method": "r²SCAN+rVV10", "program": "dft", "energy_above_hull_meV_per_atom": 74, "band_gap_eV": 0.0, "band_gap_with_spin_orbit_eV": 0.0, "magnetic_order": "none"}, "notes_on_the_results": {"notes": ["When HSE06 is made self-consistent with spin–orbit coupling, there is still no gap."]}, "run_times": {"this_property": ["HSE06 single point with band energies (9 atoms, 4×4×4 k-mesh, bands at 5 k-points): 50 s on 16 vCPUs (Intel Xeon).", "r²SCAN+SOC single point with band energies (9 atoms, 5×5×5 k-mesh, with a search for the band edges over many further k-points): 13 s on 16 vCPUs (Intel Xeon).", "HSE06+SOC single point with band energies (9 atoms, 4×4×4 k-mesh, bands at 2 k-points): 2.8 min on 32 vCPUs (Intel Xeon).", "r²SCAN single point, 2 runs (9 atoms): 10 s (48 k-points) and 28 s (7×7×7 k-mesh) on 4 vCPUs (Intel Xeon).", "r²SCAN single point with band energies (9 atoms, 150 k-points, bands at 113 k-points): 11 s on 16 vCPUs (Intel Xeon).", "Together these used 1.8 vCPU-hours."]}}